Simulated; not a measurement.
{"formula": "NaTlFe2I8", "space_group": "C2/m", "property": "Bader charges", "method": {"name": "r²SCAN+U+rVV10 (U = 2.5 eV on Fe), with Bader's analysis of the density", "program": "our DFT code", "known_error": "In our tests on over 100 crystals, our DFT code's and VASP's mean charges of an element differed by 0.01 e in the median, and by about 0.3 e at most, in perchlorates, where our DFT code's match a calculation with all the electrons."}, "notes": ["Sites are numbered by element in the order of the structure's list, and are given only where an element's atoms differ by 0.05 e or more.", "A Bader charge is not an oxidation state: in a salt it's usually smaller, and in an alloy it also counts how the atoms share the space.", "Our own script averages the atoms' charges, and gives any maximum of the density on a bond between two like atoms of a non-metal or metalloid to those atoms.", "The values leave out spin–orbit coupling.", "The remaining notes are on the crystal's structure and ground state.", "In our tests on five chlorides and bromides, the gap in r²SCAN with a U was up to 1.5 eV too narrow.", "With spin–orbit coupling a gap in r²SCAN+U+rVV10 is usually too narrow, so it needn't be nearer the real one than the gap without.", "r²SCAN+U+rVV10 can choose the wrong magnetic order, or give one to a crystal that really has none."], "caution": "The crystal's structure or ground state is in some doubt; see the notes after the results.", "structure": {"cell": {"a": 11.914, "b": 8.468, "c": 9.938, "beta": 94.17}, "sites": [["Na", "2a", 0, 0, 0], ["Tl", "2c", 0, 0, 0.5], ["Fe", "4i", 0.3851, 0, 0.2314], ["I", "4i", 0.2625, 0, 0.0117], ["I", "4i", 0.287, 0, 0.4502], ["I", "8j", 0.017, 0.2573, 0.2326]], "relaxed_in": "r²SCAN+U+rVV10 (U = 2.5 eV on Fe)", "starting_structure": "a calculated one from the Alexandria database"}, "values": {"mean_charges_e": {"Na": 0.86, "Tl": 0.64, "Fe": 1.16, "I": -0.48}, "charges_of_unlike_sites_e": {"I1": -0.47, "I2": -0.44, "I3": -0.5}, "mean_basin_volumes_Å3": {"Na": 10.0, "Tl": 34.4, "Fe": 14.3, "I": 51.5}}, "ground_state": {"method": "r²SCAN+U+rVV10", "program": "our DFT code", "energy_above_hull_meV_per_atom": 89, "magnetic_order": "antiferromagnetic"}, "notes_on_the_results": {"notes": ["The basins leave out 3% of the cell, where the density is under 0.001 electrons per bohr³.", "The remaining notes are on the crystal's structure and ground state.", "In its magnetic order, a distortion shifts atoms by up to 0.01 Å, which is averaged out in the structure that is given.", "The ground state's band edges weren't searched for again with spin–orbit coupling, so its gap with that may be too wide."]}, "run_times": {"this_property": ["Our DFT code, r²SCAN+U+rVV10 single point with Bader charges (24 atoms, 48 k-points, spin-polarised): 3.5 min on 16 vCPUs (Intel Xeon)."]}}